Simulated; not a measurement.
{"formula": "Sr3AlN3", "space_group": "P6_3/m", "property": "electric field gradients and quadrupole couplings", "method": {"name": "r²SCAN", "program": "dft", "known_error": "In our tests on 74 crystals, 83 quadrupole couplings of various elements lay typically 10% from the measured ones, and within 25% four times in five, though small ones can be far off."}, "notes": ["The gradients are for atoms at rest. Vzz is the tensor's principal value of largest size. A coupling is the size of eQVzz/h, for the isotope's tabulated quadrupole moment Q (Stone, IAEA, INDC(NDS)-0833, 2021)."], "values": {"sites": {"Sr": {"Vzz_1e21_V_per_m2": 12.0, "asymmetry": 0.08, "isotope": "87Sr", "quadrupole_coupling_size_MHz": 88.9, "highest_NQR_line_MHz": 14.8}, "Al": {"Vzz_1e21_V_per_m2": 6.95, "asymmetry": 0.0, "Vzz_axis": "along c", "isotope": "27Al", "quadrupole_coupling_size_MHz": 24.6, "highest_NQR_line_MHz": 7.39}, "N": {"Vzz_1e21_V_per_m2": -2.09, "asymmetry": 0.23, "isotope": "14N", "quadrupole_coupling_size_MHz": 1.03, "highest_NQR_line_MHz": 0.835}}}, "structure": {"cell": {"a": 7.603, "c": 5.37}, "sites": [["Sr", "6h", 0.359, 0.0733, 0.25], ["Al", "2c", "1/3", "2/3", 0.25], ["N", "6h", 0.1061, 0.6951, 0.25]], "relaxed_in": "r²SCAN", "starting_structure": "a calculated one from the Materials Project"}, "ground_state": {"method": "r²SCAN", "program": "dft", "energy_above_hull_meV_per_atom": 49, "magnetic_order": "none"}, "notes_on_the_results": {"notes": ["By Löwdin's projections, Al's p orbital along the axis of Vzz holds 0.54 electrons, and the two across it 0.54 each on average. These counts move charge from anions to cations, so they compare only between sites with like neighbours, and to about 0.03 electron. In our tests an imbalance of under 0.2 electron followed the gradient poorly.", "The remaining notes are on the crystal's structure and ground state.", "Another structure of this formula, one built by analogy with a form of Ca₃AlN₃, in space group P2_1/c, lies 35 meV per atom below the crystal.", "At its size, the gap in r²SCAN is typically 20 to 40% too narrow, by our tests, and can be under half the real one."]}, "run_times": {"this_property": ["r²SCAN single point with electric field gradients (14 atoms, 175 k-points): 9 s on 4 vCPUs (AMD EPYC).", "r²SCAN single point (14 atoms, 175 k-points): 11 s on 4 vCPUs (AMD EPYC).", "Together these used 80 vCPU-seconds."]}}